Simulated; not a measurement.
{"formula": "Fe6Ni5Pt", "space_group": "Cmmm", "property": "band gap", "method": {"name": "HSE06, without phonons or spin–orbit coupling", "program": "dft", "known_error": "In our tests HSE06 closed several narrow gaps, of up to 0.3 eV, and an optical one of 0.75 eV. A zero can also be false where the real crystal has a lower symmetry."}, "notes": ["The remaining notes are on the crystal's structure and ground state.", "r²SCAN puts the magnetic metals Cr, Fe and Co too low in energy beside many of their compounds, so one that has been made can seem unstable, most of all where that element is among its competing phases.", "r²SCAN can give a metal moments that are too large, or that the real one lacks, and can choose the wrong order."], "values": {"band_gap_eV": 0.0}, "structure": {"cell": {"a": 3.6, "b": 10.798, "c": 7.189}, "sites": [["Fe", "4k", 0, 0, 0.2392], ["Fe", "8n", 0, 0.3304, 0.2445], ["Ni", "2b", 0.5, 0, 0], ["Ni", "4i", 0, 0.1669, 0], ["Ni", "4j", 0, 0.171, 0.5], ["Pt", "2c", 0.5, 0, 0.5]], "relaxed_in": "r²SCAN", "starting_structure": "a calculated one from the Alexandria database"}, "ground_state": {"method": "r²SCAN", "program": "dft", "energy_above_hull_meV_per_atom": 8, "band_gap_eV": 0.0, "band_gap_with_spin_orbit_eV": 0.0, "magnetic_order": "ferromagnetic"}, "notes_on_the_results": {"notes": ["Neither spin has a gap at the Fermi level in HSE06."]}, "run_times": {"this_property": ["HSE06 single point with band energies (12 atoms, 108 k-points, bands at 14 k-points, spin-polarised): 90 s on 16 vCPUs (AMD EPYC).", "HSE06 single point (12 atoms, 108 k-points, spin-polarised): 68 s on 16 vCPUs (AMD EPYC).", "Together these used 42 vCPU-minutes."]}}